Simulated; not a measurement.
{"formula": "TaC", "space_group": "Fm-3m", "property": "dilute substitutional solute", "of": {"solute": "Sb"}, "method": {"name": "r²SCAN supercell, relaxed in a fixed cell and corrected for its strain", "program": "dft", "known_error": "In pure non-magnetic metals, plain r²SCAN missed 22 measured heats of solution by 0.13 eV on average and up to 0.5, 32 changes of volume by 0.6 Å³ and up to 3.8, with transition metals' the worst, and 18 bindings with a vacancy by 0.07 eV and up to 0.2, and all three heats at saturation were 0.3 to 0.7 eV too high; no compound was checked."}, "notes": ["One atom of Sb took the place of one of Ta or C in a supercell of 54 atoms that repeats every 9.5 Å, and the atoms were relaxed in the fixed cell. Each of two unlike sites was calculated.", "No site between the atoms was calculated. Each relaxation kept its starting symmetry, so a lower form with less would have been missed. Zero-point motion and the entropy of vibrations are left out.", "The values leave out spin–orbit coupling."], "structure": {"cell": {"a": 4.462}, "sites": [["Ta", "4a", 0, 0, 0], ["C", "4b", 0.5, 0.5, 0.5]], "relaxed_in": "r²SCAN", "starting_structure": "a measured one from the Crystallography Open Database"}, "values": {"replaces": "Ta", "heat_of_solution_from_its_element_eV": 4.73, "chemical_potential_of_the_replaced_atom_for_that_heat_from_its_element_eV": -1.38, "heat_of_solution_at_saturation_eV": 4.73, "change_of_volume_Å3_per_solute_atom": 4.7, "strongest_binding_with_a_neighbouring_vacancy_that_is_not_rare_at_that_chemical_potential_eV": 0.38, "that_vacancy_is_of": "C"}, "ground_state": {"method": "r²SCAN", "program": "dft", "energy_above_hull_meV_per_atom": 0, "magnetic_order": "none"}, "notes_on_the_results": {"notes": ["Its heat of solution on Ta is 4.73 eV, counted from rhombohedral Sb (space group R-3m). That is for the growth of the host that favours the solute most, with a chemical potential, counted from the element at 0 K, of −1.38 eV for Ta, in equilibrium with elemental C. It would be 8.02 eV on C, in the growth that favours each. So those differences aren't site preferences. In a growth in which the host is poorest in Ta, the Sb prefers the site of Ta to that of C by 3.64 eV. In a growth in which the host is poorest in C, the Sb prefers the site of Ta to that of C by 2.93 eV. None of the compounds of Sb that were calculated would form first in that growth, so the heat at saturation is the same. The higher that is, the less dissolves.", "Relaxing moves the nearest atoms: 6 C by under 0.01 Å on average. By the cell's stress and the host's bulk modulus, each atom of Sb would swell the crystal by 4.7 Å³, or 42% of a mean atom's volume. For the fixed cell's strain, 0.03 eV has been taken off its energy there. No moment was put on the solute.", "Its binding energy with a vacancy of C at 2.23 Å is 0.38 eV, so they attract. There the Sb, which is on Ta, moves 0.44 Å towards the empty site, which is 20% of the way. With other neighbours it is −0.19 eV for Ta at 3.16 Å. Each is counted from the solute and the vacancy in cells of their own, with every cell corrected for its strain. A lone vacancy takes 0.65 eV on C and 1.86 eV on Ta, in the growth for which the heat of solution is given. A kind that takes over 0.3 eV more than the cheapest is rare, and its binding doesn't count."]}, "run_times": {"this_property": ["Choice of a supercell: 5 s on 16 vCPUs (Intel Xeon).", "r²SCAN single point, 3 runs (2 atoms, 18×18×18 k-mesh): 5 to 10 s each on 4 vCPUs (Intel Xeon), summing to 22 s.", "r²SCAN single point, 15 runs: from 12 s (53 atoms, 3×3×3 k-mesh, spin-polarised) to 82 s (53 atoms, 6×6×6 k-mesh) on 16 vCPUs, summing to 7.1 min.", "r²SCAN relaxation in a fixed cell, 12 runs (3×3×3 k-mesh): from 7 s (54 atoms, 5 steps) to 34 s (53 atoms, 6 steps) on 16 vCPUs, summing to 3.4 min.", "Together these used 2.9 vCPU-hours.", "Its runs, timed or not, include those on the perfect crystal, but not any shared ones behind its elements' energies and its competing phases."]}}